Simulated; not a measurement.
{"formula": "GeS2", "space_group": "Ibam", "property": "refractive index and optical absorption", "method": {"name": "r²SCAN+rVV10 by independent particles, moved to HSE06's gap, without excitons, local fields, phonons or spin–orbit coupling", "program": "dft", "known_error": "In our tests on 54 crystals with direct gaps over 1.2 eV, it missed the refractive index measured below the gap by 3% on average, while Abbe numbers were about a quarter too high, and absorption near the edge was often only half the measured."}, "notes": ["Local fields would lower the index and the absorption most for light polarised perpendicular to its chains.", "The onsets share the error of HSE06's gap. In our tests on 150 semiconductors to which it gave 1 to 4 eV, HSE06 missed the measured gap by 0.3 eV on average, and was up to about 1 eV too narrow in ionic ones.", "Coordinates of k are in the reciprocal axes of the conventional cell.", "The remaining notes are on the crystal's structure and ground state.", "The gap in r²SCAN+rVV10 is typically 20 to 30% too narrow, by our tests."], "caution": "The crystal's structure or ground state is in some doubt; see the notes after the results.", "structure": {"cell": {"a": 5.999, "b": 8.789, "c": 5.859}, "sites": [["Ge", "4a", 0, 0, 0.25], ["S", "8j", 0.2075, 0.1283, 0]], "relaxed_in": "r²SCAN+rVV10", "starting_structure": "a calculated one from the Alexandria database"}, "values": {"refractive_index_at_long_wavelengths": 2.2, "electronic_permittivity": 4.82, "refractive_index_at_589_nm": 2.28, "refractive_index_at_589_nm_by_polarisation": {"along a": 2.19, "along b": 2.17, "along c": 2.47}, "birefringence_at_long_wavelengths": 0.284, "birefringence_at_589_nm": 0.306, "abbe_number": 20, "onset_of_direct_absorption_at_1_per_μm_eV": 3.76, "onset_above_band_gap_eV": 0.73, "onset_of_direct_absorption_at_10_per_μm_eV": 4.15, "direct_absorption_at_589_nm_per_μm": 0, "efficiency_of_an_ideal_solar_cell_0.5_μm_thick_by_direct_absorption_percent": 0.6}, "measured": ["Measured on GeS2 (amorphous): refractive index 2.2 (at 589 nm).", "Measured on GeS2 (amorphous): refractive index 2.1635 (at 532 nm)."], "ground_state": {"method": "r²SCAN+rVV10", "program": "dft", "energy_above_hull_meV_per_atom": 39, "magnetic_order": "none"}, "notes_on_the_results": {"notes": ["Every transition is moved up by 0.86 eV, which makes the least direct gap 3.13 eV, as in HSE06. The band gap in HSE06 is 3.03 eV, and without phonons nothing is absorbed between the two.", "The transition across r²SCAN+rVV10's least direct gap, at the zone-boundary point k = (0, 1, 0), is forbidden or nearly so: its Kane energy 2|p|²/m is under 0.01 eV. The first transition at that point whose mean Kane energy is 1 eV or more lies 2.18 eV higher.", "Direct absorption that is under 1 per μm, but can still matter in a thick piece, begins at the least direct gap of 3.13 eV.", "Some polarisation reaches 1 per μm at 3.66 eV, and at 3.80 eV all of them do, a spread of 0.14 eV. By axis, it is first reached at 3.75 eV along a, 3.66 eV along b and 3.80 eV along c.", "Up to 10 eV, the mean ε₂, smoothed, has peaks of 9.0 at 6.5 eV and 8.5 at 7.4 eV.", "Sunlight (AM1.5G) offers 1.7 mA/cm² above the band gap of 3.03 eV, of which a film 500 nm thick on a mirror, with no reflection at its front, absorbs 0.2 by direct transitions. With only the radiative loss of a perfect absorber with that gap, a film's efficiency would be 0.6%.", "The remaining notes are on the crystal's structure and ground state.", "The crystal lies 39 meV per atom above another structure of this formula, a measured one (COD 1528803) in space group I-42d, whose strongest bonds, judged by their lengths, form a three-dimensional network."]}, "run_times": {"this_property": ["HSE06 single point with band energies (6 atoms, 4×4×4 k-mesh, bands at 2 k-points): 12 s on 16 vCPUs (AMD EPYC).", "r²SCAN+rVV10 single point with independent-particle optics, 2 runs (6 atoms, 5×5×5 k-mesh): 13 s (1 k-point for the optics, 12 empty bands) and 86 s (29 empty bands) on 4 vCPUs (AMD EPYC).", "Together these used 9.8 vCPU-minutes."]}}